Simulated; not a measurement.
{"material": "amorphous SiO₂/largely crystalline HfO₂ with an oxide layer of 75% In and 25% Mg", "family": "dipole layers between amorphous silica and largely crystalline hafnia", "design": {"dopant": "Mg", "codopant": "In", "share": 75}, "added_cations_1e14_per_cm2": {"In": 5.44, "Mg": 1.81}, "method": "Learned potentials made this structure. NEP89 quenched the two films, and PET-MAD relaxed them, and then, with every mass set to 25 u, melted the middle of the stack at 5000 K, held it at 3200 K for 4.5 ps, cooled it to 1400 K in 9 ps and then to 100 K, and relaxed it. r²SCAN at 500 eV (PAW, Γ point, dipole correction) then relaxed it for up to 12 steps, towards 0.12 eV/Å. Atoms tagged 0 stayed where the potentials put them, and those tagged 2 moved as one body. The undoped stacks' and crystalline oxides' values were calculated beforehand in the DFT code, with the same PAW files. A threshold shift is the vacuum step of a blank, which is the same stack with a layer of HfO₂, less this stack's.", "check_against_measurements": "This method missed its check: for six elements, differences between mean shifts were 0.32 V off, where 0.25 was allowed and predicting no change gives 0.44. That supports a large change's direction, and not its size. The other quantities are unchecked. No measured shift was compared for In.", "limits": "There is no silicon channel, gate metal or fixed charge, and the layer was put at the interface by hand. The potentials have no explicit long-range electrostatics. PET-MAD's energies favour large dipoles more than r²SCAN's do, so it probably exaggerates differences between layers. The slab's free faces can set its gap. The melt's height is fixed by an assumed volume for each oxide, which the added thickness mostly repeats.", "note": "This is one small glass. Its step scatters from glass to glass by 0.6 to 1.2 V, depending on the layer, so only the mean of many is a prediction. A state's shares are as the DFT code divides it among the atoms, and another division would give other shares.", "zero_of_the_shifts": "The blank only adds HfO₂ to HfO₂, which should shift nothing, yet its vacuum step lies 0.26 ± 0.05 V from that of the stack with no layer, for an unknown cause. So the zero of these shifts is unsure by about that much, and those from the blank were mostly more negative than the measured ones.", "threshold_shift_of_all_cells_V": {"mean": -0.276, "standard_error": 0.065, "cells": 128, "mean_from_the_stack_with_no_layer": -0.012}, "r2SCAN": {"vacuum_step_hafnia_less_silica_eV": -1.665, "slab_gap_eV": 3.045, "highest_filled_state_shares": {"Si": 0.0, "O": 0.95, "Hf": 0.05, "In": 0.0, "Mg": 0.0}, "lowest_empty_state_shares": {"Si": 0.0, "O": 0.52, "Hf": 0.13, "In": 0.34, "Mg": 0.0}, "threshold_shift_V": 0.703, "largest_force_left_eV_per_angstrom": 0.223, "dopants": {"In": {"effective_coordination_number": 4.7, "oxygen_bond_angstrom": 2.118, "share_of_its_oxygens_on_Si": 0.44, "share_of_its_oxygens_on_Hf": 0.68}, "Mg": {"effective_coordination_number": 4.21, "oxygen_bond_angstrom": 2.024, "share_of_its_oxygens_on_Si": 0.44, "share_of_its_oxygens_on_Hf": 0.89}}, "Si_O_Si_bridges": 41, "oxygens_on_one_Si": 15, "O_O_bonds": 0}, "structure_from_the_learned_potentials": {"cell_angstrom": [10.5, 10.5, 29.0], "elements": "Si O Si O O Si Si O Si O O O O Si O Si O O O O Si O Si O O Si Si Si O O O O Si O O Si O O O Si O O O Si O Si O O O O O O O Si Si O O O O O O O Si Si Si O Si O O Si O O Hf Hf Hf Hf Hf O O O Hf Hf O Hf Hf O O O O O O Hf O O O O O O Hf Hf O Hf O O O O O O Hf O O O Hf O Hf O Hf Hf O O O O O Hf O Hf O O O O O Hf Hf O Hf Hf O O O O O O O O O O O In O O In Mg O O O O In O In In Mg In O", "tags": "1111001010010000000001011110000101010010101000101011001100011111111100112221222221112211211212121111121211121212221211212212121212211221211121221111111111111111111", "positions_angstrom": [[6.943, 4.766, 9.166], [5.92, 3.068, 12.211], [10.275, 9.288, 12.006], [9.914, 7.832, 12.581], [0.617, 8.298, 5.867], [5.634, 7.336, 8.548], [4.87, 3.901, 11.336], [6.863, 6.361, 8.998], [9.792, 7.603, 14.21], [8.092, 10.269, 7.944], [0.619, 5.64, 6.003], [5.01, 7.919, 9.888], [3.835, 1.949, 5.377], [0.667, 4.243, 6.833], [4.625, 6.351, 7.722], [8.202, 0.136, 6.349], [4.425, 3.103, 7.619], [7.179, 9.641, 5.537], [0.771, 4.534, 8.432], [8.822, 2.155, 8.578], [4.677, 1.736, 8.457], [5.514, 4.294, 9.899], [8.435, 2.931, 7.211], [2.343, 9.151, 10.177], [4.675, 5.382, 12.173], [4.505, 5.478, 13.872], [2.67, 1.79, 10.958], [1.352, 7.004, 6.463], [7.817, 1.752, 6.226], [5.42, 7.312, 5.376], [9.778, 3.491, 6.511], [10.32, 9.506, 10.396], [3.579, 0.453, 6.02], [8.874, 2.256, 12.699], [2.006, 3.444, 6.4], [2.684, 9.64, 11.714], [9.753, 10.49, 5.869], [1.272, 7.04, 8.097], [5.905, 5.998, 14.454], [5.799, 8.831, 5.942], [3.605, 8.475, 12.389], [2.869, 7.014, 5.915], [1.516, 2.024, 12.245], [7.788, 0.97, 8.992], [6.238, 1.427, 8.781], [0.658, 9.84, 6.365], [8.061, 4.472, 10.278], [2.009, 0.063, 5.81], [10.048, 6.246, 10.072], [0.725, 9.852, 7.974], [7.935, 0.727, 10.583], [8.244, 7.176, 14.55], [3.978, 0.544, 7.598], [3.627, 3.347, 6.223], [9.418, 5.02, 10.952], [1.52, 1.073, 9.923], [5.976, 8.555, 7.535], [4.214, 4.76, 5.624], [7.401, 4.099, 7.734], [1.29, 9.637, 12.558], [9.114, 5.022, 12.59], [3.872, 1.935, 9.805], [5.962, 2.108, 13.553], [0.958, 5.927, 9.264], [8.168, 0.906, 12.182], [3.389, 3.279, 11.632], [1.089, 10.065, 9.524], [0.122, 3.944, 10.973], [4.566, 9.791, 5.459], [4.319, 6.324, 6.119], [6.577, 3.103, 14.702], [2.168, 5.831, 10.309], [6.936, 4.323, 22.093], [9.523, 2.57, 23.191], [4.273, 9.572, 23.184], [4.754, 2.882, 16.094], [9.525, 9.57, 23.189], [8.376, 0.823, 23.617], [5.527, 6.071, 21.608], [2.805, 6.072, 21.804], [1.689, 4.323, 22.095], [5.816, 6.233, 19.368], [1.273, 3.694, 14.346], [5.951, 2.51, 19.257], [9.522, 6.069, 23.19], [5.567, 4.326, 23.567], [1.765, 0.728, 19.99], [0.608, 0.614, 17.611], [0.316, 7.825, 23.557], [4.048, 1.715, 19.292], [4.534, 1.696, 14.215], [1.689, 7.823, 22.087], [0.365, 8.438, 17.845], [8.375, 4.323, 23.619], [2.946, 2.845, 16.997], [0.316, 4.318, 23.565], [8.922, 5.34, 18.903], [0.159, 3.158, 18.434], [7.754, 4.459, 17.583], [0.294, 4.982, 19.154], [1.991, 4.109, 19.919], [6.938, 7.818, 22.089], [6.785, 0.807, 13.044], [2.802, 2.575, 21.807], [5.392, 1.199, 16.93], [6.674, 6.29, 17.539], [2.818, 9.522, 18.167], [0.278, 2.565, 21.609], [2.324, 7.417, 18.186], [8.057, 6.069, 21.797], [9.174, 10.426, 19.328], [5.524, 2.581, 21.608], [6.94, 0.823, 22.089], [2.802, 9.574, 21.796], [2.101, 2.425, 18.745], [5.565, 0.824, 23.556], [4.404, 10.044, 16.846], [7.34, 9.538, 19.04], [8.376, 7.816, 23.617], [7.65, 9.216, 17.183], [8.052, 2.574, 21.802], [3.126, 7.826, 23.614], [5.644, 3.846, 17.58], [4.273, 2.574, 23.194], [6.956, 7.782, 19.971], [1.687, 0.822, 22.09], [1.533, 7.922, 19.992], [3.126, 0.821, 23.615], [4.004, 6.656, 18.857], [0.275, 9.574, 21.604], [5.567, 7.823, 23.56], [1.012, 9.578, 16.332], [0.058, 3.247, 12.787], [3.125, 4.326, 23.624], [4.274, 6.073, 23.193], [0.506, 9.722, 19.398], [5.525, 9.568, 21.601], [7.775, 2.537, 18.252], [6.659, 0.763, 19.97], [6.489, 4.383, 19.923], [0.282, 6.068, 21.61], [5.147, 8.715, 15.564], [0.316, 0.818, 23.563], [8.049, 9.57, 21.807], [5.306, 9.407, 18.562], [2.272, 7.764, 16.179], [3.196, 6.394, 14.115], [6.916, 7.713, 16.001], [8.687, 4.52, 15.925], [9.149, 10.226, 12.642], [1.642, 5.385, 15.473], [2.878, 2.685, 13.607], [10.237, 8.98, 14.981], [2.786, 10.21, 15.472], [1.335, 5.679, 17.603], [3.428, 0.539, 11.791], [7.762, 4.983, 14.185], [0.208, 6.378, 14.562], [3.37, 8.416, 14.469], [4.006, 10.209, 19.96], [9.458, 1.609, 18.262], [3.646, 6.949, 10.919], [3.966, 4.137, 14.583]]}, "structure_after_r2SCAN": {"cell_angstrom": [10.5, 10.5, 29.0], "elements": "Si O Si O O Si Si O Si O O O O Si O Si O O O O Si O Si O O Si Si Si O O O O Si O O Si O O O Si O O O Si O Si O O O O O O O Si Si O O O O O O O Si Si Si O Si O O Si O O Hf Hf Hf Hf Hf O O O Hf Hf O Hf Hf O O O O O O Hf O O O O O O Hf Hf O Hf O O O O O O Hf O O O Hf O Hf O Hf Hf O O O O O Hf O Hf O O O O O Hf Hf O Hf Hf O O O O O O O O O O O In O O In Mg O O O O In O In In Mg In O", "tags": "1111001010010000000001011110000101010010101000101011001100011111111100112221222221112211211212121111121211121212221211212212121212211221211121221111111111111111111", "positions_angstrom": [[6.945, 4.759, 9.148], [5.76, 2.428, 11.81], [10.397, 9.226, 11.973], [9.944, 7.738, 12.385], [0.617, 8.298, 5.867], [5.634, 7.336, 8.548], [4.759, 3.411, 10.996], [6.863, 6.361, 8.998], [9.986, 7.223, 13.935], [8.092, 10.269, 7.944], [0.619, 5.64, 6.003], [4.972, 7.82, 9.91], [3.835, 1.949, 5.377], [0.667, 4.243, 6.833], [4.625, 6.351, 7.722], [8.202, 0.136, 6.349], [4.425, 3.103, 7.619], [7.179, 9.641, 5.537], [0.771, 4.534, 8.432], [8.822, 2.155, 8.578], [4.677, 1.736, 8.457], [5.548, 4.164, 9.766], [8.435, 2.931, 7.211], [2.432, 9.245, 10.079], [4.992, 4.857, 12.042], [4.643, 5.189, 13.624], [2.49, 1.808, 10.994], [1.352, 7.004, 6.463], [7.817, 1.752, 6.226], [5.42, 7.312, 5.376], [9.778, 3.491, 6.511], [10.412, 9.574, 10.392], [3.579, 0.453, 6.02], [8.836, 2.225, 12.662], [2.006, 3.444, 6.4], [2.81, 9.591, 11.629], [9.753, 10.49, 5.869], [1.272, 7.04, 8.097], [5.951, 5.846, 14.316], [5.799, 8.831, 5.942], [3.892, 8.568, 12.244], [2.869, 7.014, 5.915], [1.323, 1.871, 12.233], [7.788, 0.97, 8.992], [6.238, 1.427, 8.781], [0.658, 9.84, 6.365], [8.11, 4.427, 10.2], [2.009, 0.063, 5.81], [10.122, 6.195, 10.052], [0.725, 9.852, 7.974], [7.982, 0.644, 10.572], [8.478, 6.79, 14.406], [3.978, 0.544, 7.598], [3.627, 3.347, 6.223], [9.49, 4.928, 10.847], [1.585, 1.166, 9.766], [5.976, 8.555, 7.535], [4.214, 4.76, 5.624], [7.401, 4.099, 7.734], [1.44, 9.422, 12.512], [9.115, 4.969, 12.453], [3.98, 2.139, 9.889], [5.925, 1.829, 13.295], [1.04, 5.921, 9.26], [8.264, 0.8, 12.17], [3.212, 3.222, 11.68], [1.153, 10.11, 9.486], [0.194, 3.856, 10.983], [4.566, 9.791, 5.459], [4.319, 6.324, 6.119], [6.457, 3.034, 14.301], [2.269, 5.847, 10.273], [7.336, 3.569, 21.808], [9.923, 1.816, 22.906], [4.673, 8.818, 22.899], [4.937, 2.65, 15.92], [9.926, 8.815, 22.904], [8.776, 0.069, 23.332], [5.927, 5.317, 21.323], [3.205, 5.318, 21.518], [2.089, 3.569, 21.81], [6.231, 5.437, 19.038], [1.328, 3.33, 14.416], [6.371, 1.812, 18.827], [9.922, 5.314, 22.905], [5.967, 3.571, 23.282], [2.162, 0.009, 19.742], [1.001, 0.026, 17.42], [0.717, 7.071, 23.272], [4.435, 0.903, 18.858], [4.548, 1.502, 14.118], [2.09, 7.069, 21.802], [0.799, 7.811, 17.556], [8.775, 3.569, 23.334], [3.23, 2.189, 16.801], [0.716, 3.564, 23.28], [9.356, 4.742, 18.487], [0.488, 2.534, 18.248], [8.171, 3.902, 17.169], [0.692, 4.399, 18.936], [2.368, 3.411, 19.659], [7.338, 7.064, 21.804], [6.905, 0.567, 13.069], [3.202, 1.821, 21.522], [5.832, 0.985, 16.662], [7.121, 5.743, 17.233], [3.224, 8.87, 17.945], [0.678, 1.811, 21.324], [2.788, 6.813, 17.91], [8.457, 5.315, 21.512], [9.587, 9.756, 19.117], [5.924, 1.827, 21.323], [7.34, 0.069, 21.804], [3.202, 8.819, 21.511], [2.376, 1.723, 18.525], [5.966, 0.07, 23.271], [4.726, 9.852, 16.715], [7.747, 8.848, 18.837], [8.776, 7.061, 23.332], [8.184, 8.681, 17.004], [8.452, 1.82, 21.517], [3.526, 7.072, 23.329], [5.973, 3.508, 17.397], [4.673, 1.82, 22.908], [7.302, 7.045, 19.682], [2.087, 0.068, 21.804], [1.91, 7.164, 19.702], [3.526, 0.067, 23.33], [4.452, 6.05, 18.597], [0.675, 8.82, 21.318], [5.967, 7.069, 23.275], [1.354, 9.026, 16.095], [0.003, 3.259, 12.855], [3.526, 3.572, 23.339], [4.675, 5.319, 22.908], [0.899, 9.026, 19.152], [5.925, 8.814, 21.316], [8.145, 1.952, 17.804], [7.118, 0.132, 19.672], [6.94, 3.608, 19.665], [0.682, 5.314, 21.325], [5.519, 8.536, 15.438], [0.716, 0.064, 23.278], [8.449, 8.816, 21.522], [5.765, 8.92, 18.206], [2.68, 7.135, 15.834], [3.453, 6.276, 13.34], [7.163, 7.342, 15.864], [8.922, 3.97, 15.415], [9.335, 10.21, 12.668], [1.877, 5.137, 15.22], [2.807, 2.356, 13.595], [10.506, 8.505, 14.816], [3.112, 9.773, 15.362], [1.726, 5.113, 17.402], [3.362, 0.59, 11.74], [7.731, 4.751, 13.924], [0.485, 5.986, 14.054], [3.855, 8.105, 14.267], [4.428, 9.477, 19.711], [9.794, 0.968, 18.037], [3.849, 6.682, 11.121], [3.918, 4.127, 14.66]]}, "run_times": ["melt and quench of 2 cells with the learned potential PET-MAD, 64 runs (163 atoms): 2,043 to 5,865 s each on 4 vCPUs (AMD EPYC, Intel Xeon).", "r²SCAN relaxation, 128 runs (163 atoms): 87 to 713 s each on 16 vCPUs (AMD EPYC, Intel Xeon).", "HSE06 single point, 4 runs (163 atoms): 634 to 851 s each on 16 vCPUs (AMD EPYC, Intel Xeon)."]}